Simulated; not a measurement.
{"step": "cyclo[CH2CH2CH2CH2CH2CH2]* → cyclo[CH2CH2CH2CH2CH2CH]* + H*", "face": "Rh(211)", "about": "Part of a network of reactions for the thermal atomic layer deposition of Rh on itself. The slab was cut from the crystal at rev-vdW-DF2's lattice (a = 3.811 Å), and is 8.4 Å thick, with its lowest 50% of atoms held. It has (111) terraces three atoms wide, between (100) steps. In rev-vdW-DF2's tests of this slab with Cl, CO and an adatom, a finer k-mesh than the energies' moved an energy of adsorption by up to 0.02 eV (1.3%), a wider cell (where the site was the same) by 0.006 eV (0.4%), and more held layers by 0.03 eV (1.7%), where the percentages are of those energies' mean size. The clean slab has no moment in rev-vdW-DF2, but r²SCAN+rVV10 has a magnetic state that is 2 meV an atom lower, which isn't used.", "method": "Plane-wave PAW DFT in our DFT code. rev-vdW-DF2 made the structures and vibrations, from starts that learned potentials proposed, and r²SCAN+rVV10, optB88-vdW and RPBE are single points on those structures. optB88-vdW is close kin to rev-vdW-DF2, so their agreement shows little, and RPBE has no dispersion, so it binds large fragments too weakly. A star marks what is adsorbed. Each fragment is alone in its cell on a clean face, where a film that grows is crowded and rough. Energies are electronic, with no zero-point energy unless they say so. The slab is Rh72, with its lowest 36 atoms held, in a cell of 1.07 nm² by 27.5 Å, with a dipole correction. Its k-mesh is 2×2 shifted for structures and 3×3 for energies, which are extrapolated from a Gaussian smearing of 0.2 eV. Each energy had a search for lower electronic states. rev-vdW-DF2's also tested for a magnet, and the other methods have spin only where it found one. Wavenumbers are with the slab held still, so by the reduced mass the stretch of a bond to one of its atoms is too low, by up to about half where that atom is much the lighter. Reactants and products are each at their lowest found, and apart, from runs that aren't among those timed here. Free molecules and solids were relaxed in rev-vdW-DF2 too, in cells and meshes of their own, and each method has one cutoff for them and the slab. Atoms count as bonded within 1.22 times the sum of their covalent radii plus 0.1 Å, and hollows of different stacking aren't told apart.", "search": "The learned potential PET-MAD began 18 scans and 40 guesses with the bonds half made, and refined the lowest, which it also tried at 24 other places. Another learned potential climbed from 32 copies of the lowest tops. DFT tried 4 of the lowest paths, and a lower one may exist. Moves between sites and conformers are taken to be faster than the step. One calculator jumped between all these structures, which is the likely cause of any warning on its trajectory's energy.", "known_errors": ["Against 15 barriers of small molecules on Ru, Rh, Ir and NiAl, derived from measurements (three are those of functionals that match molecular beams, one of them RPBE), the mean absolute error was 0.41 eV (46% of the mean size) in rev-vdW-DF2, 0.50 (55%) in r²SCAN+rVV10, 0.35 (39%) in optB88-vdW and 0.16 (18%) in RPBE. On average rev-vdW-DF2 put the 7 from the gas 0.56 eV (77%) too low, the 5 splittings on the surface 0.29 eV (31%) too low and the 3 recombinations 0.28 eV (22%) too high. In rev-vdW-DF2, 29 differences between them of over 0.2 eV (0.87 on average) were 58% off, and 86% had the right sign. So rev-vdW-DF2 missed our pass mark (0.2 eV and 25%, with differences under 50% off and 85% right in sign). RPBE met it. Trends between faces are barely tested. No measured case had a halogen, a precursor or a large ligand, or was on Mo or a silicide.", "A random 162 steps were searched again on PET-MAD alone, about three times as hard and from another seed. In rev-vdW-DF2 its top was over 0.1 eV lower (about 14% of a typical barrier) in 24, and that much higher in 11. Only 10 of the lower ones were converged saddles that lead to the products, and those were at most 0.5 eV lower.", "As a test of the program alone, VASP made r²SCAN+rVV10 single points on the same structures for 1099 steps of smaller fragments without spin. Its barriers differed from our DFT code's by a mean 0.004 eV (0.6% of their mean size), and by at most 0.03."], "outcome": "The top is a saddle that was converged on DFT's forces, with a negative curvature along its mode. DFT relaxations from its two sides gave the structures before and after it. Those could stop at 0.05 eV/Å, so either may be a shelf and no true minimum.", "top_above_the_reactants_eV": {"rev-vdW-DF2": 0.44, "r²SCAN+rVV10": 0.41, "optB88-vdW": 0.54, "RPBE": 0.5, "range": "0.13 eV, 28% of their mean size (0.13 eV without RPBE)"}, "top_above_the_free_molecule_eV": {"rev-vdW-DF2": -0.35, "r²SCAN+rVV10": -0.57, "optB88-vdW": -0.36, "RPBE": 0.85, "range": "1.42 eV, 267% of their mean size (0.22 eV without RPBE)", "signs": "differ, but only by RPBE's"}, "reaction_energy_eV": {"rev-vdW-DF2": -0.18, "r²SCAN+rVV10": -0.3, "optB88-vdW": -0.08, "RPBE": -0.05, "range": "0.25 eV, 164% of their mean size (0.22 eV without RPBE)", "signs": "agree"}, "rates": {"about": "By transition-state theory, at kT/h over the highest in free energy of the top and the two sides, with no tunnelling, diffusion or count of equivalent paths. Where two fragments meet, a constant is per site, and is to be multiplied by both coverages. The adsorbate's atoms vibrate harmonically on a rigid slab, with imaginary modes and those under 50 cm⁻¹ raised to that, which understates the entropy of what is loosely bound.", "°C": [200, 300, 400], "forward": {"rev-vdW-DF2_zero_point_change_to_the_top_eV": -0.12, "rev-vdW-DF2_prefactor_over_the_top_at_300_°C_per_s": "2.3e+12", "log10_rate_constant_per_s": {"rev-vdW-DF2": [8.9, 9.5, 10.0], "r²SCAN+rVV10": [9.1, 9.7, 10.2], "optB88-vdW": [7.8, 8.7, 9.2], "RPBE": [8.3, 9.0, 9.6], "range": [1.3, 1.0, 1.0], "range_without_RPBE": [1.3, 1.0, 1.0]}}, "backward": {"rev-vdW-DF2_zero_point_change_to_the_top_eV": 0.01, "rev-vdW-DF2_prefactor_over_the_top_at_300_°C_per_s": "5.3e+12", "log10_rate_constant_per_s": {"rev-vdW-DF2": [6.0, 7.2, 8.0], "r²SCAN+rVV10": [4.9, 6.3, 7.3], "optB88-vdW": [6.0, 7.2, 8.1], "RPBE": [6.8, 7.8, 8.6], "range": [1.9, 1.5, 1.3], "range_without_RPBE": [1.1, 0.9, 0.8]}}, "from_the_gas": {"about": "Of an ideal gas that is trapped at every collision, and then either leaves or takes this step, on 15 sites a nm².", "collisions_per_site_and_s_at_10_Pa": [8800.0, 8000.0, 7400.0], "log10_chance_per_collision": {"rev-vdW-DF2": [0.0, 0.0, -0.1], "r²SCAN+rVV10": [0.0, 0.0, 0.0], "optB88-vdW": [0.0, 0.0, -0.1], "RPBE": [-10.9, -9.5, -8.4], "range": [10.9, 9.5, 8.4], "range_without_RPBE": [0.0, 0.0, 0.1]}}}, "in_rev-vdW-DF2": {"apart": {"cyclo[CH2CH2CH2CH2CH2CH2]*": "no bond to the slab", "cyclo[CH2CH2CH2CH2CH2CH]*": "C to 2 Rh; H to 1 Rh", "H*": "H to 2 Rh"}, "along_the_path": {"before": {"eV_against_the_top_on_the_structures_mesh": -0.42, "parting_C13–H14_Å": 1.14, "bonded": "H to 1 Rh"}, "top": {"eV_against_the_top_on_the_structures_mesh": 0.0, "parting_C13–H14_Å": 1.6, "bonded": "C to 1 Rh; H to 2 Rh"}, "after": {"eV_against_the_top_on_the_structures_mesh": -0.47, "parting_C13–H14_Å": 2.68, "bonded": "C to 2 Rh; H to 2 Rh; H to 1 Rh"}}, "at_the_top": {"bonds_to_the_slab_Å": {"C13–Rh(s)": [2.23], "H14–Rh(s)": [1.68, 1.87]}, "own_bonds_Å": {"C1–C4": 1.53, "C4–C7": 1.53, "C7–C10": 1.53, "C10–C13": 1.52, "C1–C16": 1.53, "C13–C16": 1.52}, "bader_charge_e": -0.0, "bader_charges_e": {"C1": 0.03, "C4": 0.05, "C7": 0.03, "C10": 0.04, "C13": -0.11, "C16": 0.04}, "work_function_eV": {"clean": 5.15, "with_it": 4.41}, "d_band_centre_of_the_bonded_atoms_when_clean_eV": -1.59, "largest_move_of_a_slab_atom_Å": 0.07, "wavenumbers_cm-1": "542i 37 50 60 119 150 210 284 326 410 442 467 585 679 753 786 816 842 849 882 901 1003 1011 1021 1058 1082 1085 1105 1195 1226 1237 1254 1292 1299 1311 1330 1336 1391 1400 1410 1418 1435 1635 2604 2839 2850 2872 2883 2912 2936 2960 2963 2966 2971", "structure_Å": "C1 0.00 0.00 2.66; H2 0.32 -0.35 1.65; H3 0.78 0.70 2.99; C4 -0.08 -1.20 3.60; H5 -0.26 -0.85 4.63; H6 0.88 -1.74 3.61; C7 -1.21 -2.15 3.21; H8 -1.28 -3.01 3.91; H9 -0.97 -2.62 2.21; C10 -2.56 -1.44 3.11; H11 -2.85 -1.08 4.12; H12 -3.35 -2.13 2.77; C13 -2.49 -0.21 2.20; H14 -1.72 -0.97 1.02; H15 -3.46 0.33 2.19; C16 -1.34 0.72 2.53; H17 -1.59 1.21 3.50; H18 -1.28 1.53 1.78; Rh(s) -3.03 -0.56 0.06; Rh(s) -0.89 -2.33 0.03"}}, "notes": ["In RPBE the reactant lies above the free molecule at this structure, so that method's rates here mean little.", "No barrier was sought between the gas and its adsorbed state."], "run_times": ["a search for a fragment's poses with the learned potential PET-MAD (90 atoms): 298 s on 16 vCPUs (AMD EPYC).", "a search for a step's saddles with the learned potential PET-MAD (90 atoms): 393 s on 16 vCPUs (AMD EPYC).", "rev-vdW-DF2 search for a saddle and its ends in our DFT code, with the learned potential PET-MAD choosing the steps, 2 runs (90 atoms): 545 to 858 s each on 16 vCPUs (AMD EPYC).", "rev-vdW-DF2 relaxation of a slab in our DFT code (72 atoms): 34 s on 16 vCPUs (AMD EPYC).", "rev-vdW-DF2 single point on a slab in our DFT code, with a search for lower electronic states, 3 runs (72 to 90 atoms): 21 to 350 s each on 16 vCPUs (AMD EPYC).", "r²SCAN+rVV10 single point on a slab in our DFT code, with a search for lower electronic states, 2 runs (72 to 90 atoms): 139 to 179 s each on 16 vCPUs (AMD EPYC).", "optB88-vdW single point on a slab in our DFT code, with a search for lower electronic states, 2 runs (72 to 90 atoms): 38 to 60 s each on 16 vCPUs (AMD EPYC).", "RPBE single point on a slab in our DFT code, with a search for lower electronic states, 2 runs (72 to 90 atoms): 29 to 51 s each on 16 vCPUs (AMD EPYC).", "searches for saddles and their ends with a learned potential, and not DFT (90 atoms): 19 s on one shared H100.", "rev-vdW-DF2 force constants of an adsorbate by finite differences in our DFT code, 3 runs (90 atoms): 569 to 610 s each on 16 vCPUs (AMD EPYC)."]}